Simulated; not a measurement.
{"material": "amorphous Si₄₈Al₂₉La₂₃ oxide", "family": "optical oxide films and glasses", "design": {"base": "Si", "second": "Al", "second_percent": 29, "third": "La", "third_percent": 23, "fourth": null, "fourth_percent": 0}, "nominal_atomic_percent": {"Al": 10.58, "La": 8.39, "O": 63.5, "Si": 17.52}, "method": "One cell of this glass, which learned potentials quenched from the melt and DFT then relaxed. One cell's values scatter about the glass's. Springs kept the hot anions from pairing. So fast a quench leaves more disorder than a real glass has, and the composition may really crystallise or unmix. VASP then calculated the cells in r²SCAN+rVV10 at one k-point, without spin. A cell counts as relaxed if no force is over 0.15 eV/Å. A learned potential proposes how the ions follow a strain or a field, and directions in which it slides are pinned. That can leave one cell's modulus a fifth too high. The moduli are Voigt's averages, an upper bound. Neighbours are counted within 1.32 times the cation's usual distance to its three nearest anions, and their means are over the cations. The mean bond length averages each kind of bond's median. The formation energy is from the elements' crystals and molecules, whose runs had their own cutoff and k-meshes, with no correction. The electrons' responses are plain r²SCAN's. The spectrum is of independent electrons on a finer mesh, with the empty bands raised by HSE06's shift. Tauc's line is fitted where α is 30,000 to 200,000 per cm, and no gap is given where it ends well below the cells' lowest transitions. The index is at 633 nm, from ε∞ in a finite field, with that spectrum's dispersion.", "check_against_measurements": {"summary": "Against measurements on dense films and bulk glasses of oxides and oxynitrides, this method's mean error, and its root-mean-square error in a change, were: density 1% low and 5% (45 cases); Young's modulus 18% low and 21% (29 cases); index 1% high and 3% (34 cases); dielectric constant κ 3% low and 37% (76 cases); Tauc gap 13% low and 23% (31 cases, and 1 with no value). Over amorphous materials of all sorts, they were 1% high and 2% for 50 bond lengths, and 1% high and 13% for 53 coordination numbers. No formation energy or thermal conductivity was compared.", "properties": {"density": {"bar": "met", "least_change_taken_as_resolved": "12%"}, "Young's modulus": {"bar": "missed, with an error in a change of 21% (23% among films), against a bar of 11% and 64% for predicting no change", "least_change_taken_as_resolved": "26%"}, "refractive index": {"bar": "missed, with an error in a change of 4.1% among films, against a bar of 3.5% and 19% for predicting no change", "least_change_taken_as_resolved": "7%"}, "dielectric constant κ": {"bar": "missed, with an error in a change of 37% (45% among films), against a bar of 15% and 90% for predicting no change", "least_change_taken_as_resolved": "57%"}, "Tauc gap": {"bar": "missed, with an error in a change of 23%, against a bar of 9% and 39% for predicting no change", "least_change_taken_as_resolved": "26%"}, "mean bond length": {"bar": "missed, with an error in a change of 2.7% among films, against a bar of 2% and 22% for predicting no change", "least_change_taken_as_resolved": "4%"}, "mean coordination number": {"bar": "missed, with an error in a change of 13% (15% among films), against a bar of 10% and 69% for predicting no change", "least_change_taken_as_resolved": "17%"}}}, "atoms_in_the_cell": {"Al": 11, "La": 9, "O": 66, "Si": 18}, "density_g_per_cm3": 3.504, "youngs_modulus_gpa": 73.314, "mean_coordination": 4.816, "mean_bond_length_angstrom": 1.995, "formation_energy_ev_per_atom": -3.251, "static_dielectric_constant": 8.606, "refractive_index": 1.657, "tauc_gap_ev": 6.571, "bulk_modulus_gpa": 58.779, "shear_modulus_gpa": 28.37, "electronic_dielectric_constant": 2.706, "hse06_gap_between_levels_at_gamma_ev": 5.835, "failures": [], "structure_from_the_learned_potential": {"cubic_cell_side_angstrom": 11.388, "positions_angstrom": {"Al": [[8.691, 2.762, 3.543], [9.379, 9.536, 6.004], [6.365, 1.406, 2.087], [5.524, 2.671, 7.748], [1.755, 2.612, 5.382], [0.025, 4.175, 10.259], [1.446, 7.182, 1.643], [1.783, 8.455, 4.257], [9.489, 0.204, 7.73], [1.205, 4.84, 7.384], [2.753, 9.263, 8.53]], "La": [[4.756, 0.326, 10.342], [1.356, 1.561, 9.016], [10.316, 5.712, 4.959], [10.792, 7.502, 10.045], [8.207, 4.83, 1.319], [6.408, 4.841, 4.65], [8.082, 5.43, 8.679], [8.004, 10.142, 0.623], [2.345, 0.454, 2.873]], "O": [[8.762, 7.592, 0.507], [5.249, 9.004, 5.847], [0.844, 1.152, 4.936], [7.907, 6.945, 5.023], [2.794, 6.203, 1.297], [8.67, 7.68, 9.093], [7.545, 0.191, 2.846], [7.539, 2.768, 5.161], [4.186, 4.666, 11.096], [4.659, 1.807, 2.457], [0.211, 6.311, 7.334], [9.974, 5.216, 10.124], [1.466, 4.789, 11.007], [6.88, 4.644, 10.688], [6.419, 0.574, 0.534], [4.739, 3.857, 6.691], [3.391, 9.031, 3.944], [2.998, 1.525, 10.268], [2.858, 3.558, 1.61], [10.255, 11.287, 3.573], [1.518, 8.251, 5.946], [2.83, 2.623, 4.02], [3.992, 8.228, 7.992], [9.975, 0.461, 0.35], [2.591, 1.862, 6.784], [10.378, 8.458, 7.019], [1.535, 8.652, 0.661], [7.523, 8.913, 2.986], [9.673, 2.692, 1.884], [7.033, 9.787, 9.911], [6.888, 6.295, 2.684], [9.017, 1.788, 7.378], [7.205, 2.913, 2.469], [3.182, 9.637, 10.167], [3.697, 11.193, 5.404], [5.102, 6.413, 6.494], [7.918, 10.209, 5.226], [2.823, 5.39, 7.688], [4.72, 4.396, 3.375], [0.943, 10.857, 10.766], [9.938, 9.602, 10.564], [0.636, 1.331, 1.778], [10.305, 11.184, 6.175], [10.158, 8.841, 4.547], [1.155, 8.499, 8.512], [5.571, 10.473, 3.804], [0.987, 9.876, 3.529], [9.872, 2.158, 4.72], [0.591, 3.787, 8.634], [7.124, 3.374, 7.638], [8.914, 4.53, 3.661], [2.808, 10.915, 7.868], [4.988, 1.015, 7.484], [9.368, 6.941, 2.922], [3.153, 10.85, 0.966], [9.124, 4.45, 6.633], [11.175, 6.8, 1.014], [5.308, 5.342, 8.8], [6.656, 8.111, 7.804], [10.572, 0.276, 9.096], [8.534, 10.076, 7.745], [1.087, 7.17, 3.348], [5.29, 2.828, 9.494], [10.276, 9.22, 1.945], [0.94, 4.088, 5.813], [11.098, 2.618, 10.992]], "Si": [[9.928, 7.654, 1.584], [5.233, 7.969, 7.062], [3.559, 0.551, 6.851], [7.732, 8.97, 8.713], [2.79, 4.799, 0.544], [0.494, 7.92, 7.115], [5.385, 4.323, 10.124], [10.726, 10.974, 10.563], [7.194, 10.338, 3.834], [10.664, 0.798, 4.873], [8.339, 2.994, 6.573], [4.446, 9.867, 4.773], [3.839, 3.19, 2.862], [10.774, 9.769, 3.407], [4.368, 5.249, 7.432], [2.214, 9.954, 0.036], [10.735, 1.85, 1.008], [7.824, 7.345, 3.473]]}}, "structure_relaxed_by_dft": {"cubic_cell_side_angstrom": 11.378, "positions_angstrom": {"Al": [[8.69, 2.771, 3.53], [9.365, 9.533, 6.005], [6.367, 1.425, 2.089], [5.525, 2.654, 7.733], [1.757, 2.606, 5.378], [0.018, 4.157, 10.256], [1.444, 7.168, 1.65], [1.78, 8.446, 4.25], [9.48, 0.212, 7.72], [1.199, 4.841, 7.378], [2.761, 9.254, 8.533]], "La": [[4.741, 0.33, 10.363], [1.341, 1.551, 8.993], [10.335, 5.717, 4.933], [10.792, 7.478, 10.038], [8.216, 4.845, 1.294], [6.4, 4.851, 4.64], [8.069, 5.429, 8.668], [7.99, 10.133, 0.628], [2.351, 0.447, 2.885]], "O": [[8.745, 7.57, 0.509], [5.264, 8.947, 5.791], [0.844, 1.148, 4.938], [7.881, 6.951, 5.031], [2.799, 6.199, 1.302], [8.676, 7.669, 9.084], [7.543, 0.222, 2.858], [7.535, 2.779, 5.14], [4.165, 4.637, 11.076], [4.663, 1.822, 2.451], [0.217, 6.318, 7.322], [9.954, 5.198, 10.136], [1.44, 4.809, 11.008], [6.869, 4.63, 10.69], [6.418, 0.58, 0.54], [4.72, 3.835, 6.686], [3.387, 9.02, 3.912], [2.99, 1.535, 10.23], [2.837, 3.554, 1.609], [10.233, 11.282, 3.572], [1.527, 8.268, 5.945], [2.82, 2.613, 4.012], [4.005, 8.239, 7.968], [9.967, 0.448, 0.352], [2.591, 1.854, 6.778], [10.38, 8.479, 7.026], [1.526, 8.636, 0.665], [7.519, 8.922, 2.994], [9.664, 2.683, 1.881], [7.031, 9.764, 9.916], [6.885, 6.295, 2.68], [9.028, 1.804, 7.366], [7.197, 2.939, 2.464], [3.19, 9.618, 10.17], [3.689, 11.158, 5.405], [5.107, 6.391, 6.491], [7.904, 10.218, 5.24], [2.816, 5.392, 7.687], [4.685, 4.415, 3.383], [0.946, 10.841, 10.754], [9.931, 9.576, 10.556], [0.63, 1.308, 1.798], [10.291, 11.182, 6.171], [10.137, 8.833, 4.55], [1.166, 8.492, 8.519], [5.567, 10.485, 3.798], [0.977, 9.857, 3.516], [9.864, 2.17, 4.718], [0.593, 3.787, 8.63], [7.115, 3.377, 7.613], [8.934, 4.538, 3.649], [2.811, 10.905, 7.88], [4.998, 0.998, 7.46], [9.356, 6.953, 2.928], [3.148, 10.842, 0.974], [9.109, 4.469, 6.615], [11.162, 6.79, 1.024], [5.302, 5.322, 8.794], [6.666, 8.102, 7.789], [10.558, 0.275, 9.091], [8.53, 10.074, 7.75], [1.079, 7.146, 3.361], [5.304, 2.804, 9.483], [10.253, 9.22, 1.94], [0.947, 4.087, 5.807], [11.106, 2.599, 10.986]], "Si": [[9.916, 7.652, 1.584], [5.246, 7.953, 7.042], [3.558, 0.538, 6.848], [7.737, 8.958, 8.708], [2.777, 4.795, 0.544], [0.501, 7.931, 7.113], [5.377, 4.303, 10.117], [10.718, 10.952, 10.552], [7.192, 10.352, 3.841], [10.651, 0.804, 4.869], [8.34, 3.003, 6.553], [4.448, 9.842, 4.752], [3.827, 3.197, 2.859], [10.75, 9.764, 3.408], [4.362, 5.233, 7.426], [2.212, 9.939, 0.041], [10.729, 1.834, 1.011], [7.812, 7.351, 3.478]]}}, "run_times": ["melt and quench on the learned potential PET-MAD-S 1.6 (with VASP's single points, to correct its pressure), 6 runs (96 to 104 atoms): 6,882 to 8,998 s each on 4 vCPUs (AMD EPYC).", "r²SCAN+rVV10 relaxation in VASP, 6 runs (96 to 104 atoms): 600 to 1,935 s each on 16 vCPUs (AMD EPYC).", "r²SCAN response to a field in VASP, 4 runs (96 to 104 atoms): 1,984 to 3,227 s each on 16 vCPUs (AMD EPYC).", "r²SCAN response to a field in VASP (again, by damped steps, as the Born charges had missed their sum rule), 3 runs (96 to 104 atoms): 1,606 to 3,472 s each on 16 vCPUs (AMD EPYC).", "r²SCAN+rVV10 force constants in VASP, 4 runs (96 to 104 atoms): 633 to 1,105 s each on 16 vCPUs (AMD EPYC, Intel Xeon).", "r²SCAN+rVV10 elastic constants in VASP, 6 runs (96 to 104 atoms): 1,055 to 2,064 s each on 16 vCPUs (AMD EPYC).", "HSE06 levels in VASP, 4 runs (96 to 104 atoms): 189 to 266 s each on 16 vCPUs (AMD EPYC).", "r²SCAN optical spectrum in VASP, 4 runs (96 to 104 atoms): 716 to 1,242 s each on 16 vCPUs (AMD EPYC)."]}